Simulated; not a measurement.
{"formula": "SrCaTe4", "space_group": "P4/nbm", "property": "spin–orbit splittings at the band edges", "method": {"name": "r²SCAN with spin–orbit coupling", "program": "dft", "known_error": "In our tests on 11 semiconductors with no atom heavier than tellurium, r²SCAN's split-off energies were typically 5% under the measured ones (in Carrier and Wei, arXiv:cond-mat/0403409), while its gaps are usually too narrow, and its spin splittings have had only one test against measurement (Sakano et al., arXiv:1205.3005)."}, "notes": ["The bands, and so the gap, were made self-consistent with spin–orbit coupling, with no atom moved.", "The crystal has an inversion, which with time reversal keeps every level twofold, so no band's spins are split.", "Coordinates of k are in the reciprocal axes of the conventional cell."], "caution": "The crystal's structure or ground state is in some doubt; see the notes after the results.", "structure": {"origin_choice": 2, "cell": {"a": 6.93, "c": 8.159}, "sites": [["Sr", "2a", 0.25, 0.25, 0], ["Ca", "2b", 0.25, 0.25, 0.5], ["Te", "8m", 0.1076, 0.8924, 0.2614]], "relaxed_in": "r²SCAN+rVV10", "starting_structure": "a calculated one from the Alexandria database"}, "values": {"r²SCAN_gap_without_the_coupling_eV": 0.42, "r²SCAN_gap_with_the_coupling_eV": 0.37, "valence_top_at": "Γ", "conduction_bottom_at": "near k = (0.27, 0.27, 0)", "valence_spin_splitting_meV": 0, "valence_spin_splitting_coefficient_α_eV_Å": 0, "conduction_spin_splitting_meV": 0, "conduction_spin_splitting_coefficient_α_eV_Å": 0}, "ground_state": {"method": "r²SCAN+rVV10", "program": "dft", "energy_above_hull_meV_per_atom": 30, "magnetic_order": "none"}, "notes_on_the_results": {"notes": ["Without the coupling, neither edge is a threefold level that lies clear of the other bands, so no split-off energy is given.", "The remaining notes are on the crystal's structure and ground state.", "In r²SCAN+rVV10, a gap as narrow as this crystal's is often half the real one, or less."]}, "run_times": {"this_property": ["r²SCAN single point, 2 runs (12 atoms): 10 s (36 k-points) and 15 s (96 k-points) on 4 vCPUs (AMD EPYC).", "r²SCAN single point with band energies (12 atoms, 64 k-points, bands at 43 k-points): 13 s on 16 vCPUs (AMD EPYC).", "r²SCAN single point with band energies, 2 runs (12 atoms, 64 k-points): 16 s (bands at 11 k-points) and 25 s (bands at 27 k-points) on 4 vCPUs (AMD EPYC).", "r²SCAN+SOC single point with band energies (12 atoms, 36 k-points, with a search for the band edges over many further k-points): 18 s on 16 vCPUs (AMD EPYC).", "Together these used 13 vCPU-minutes."]}}